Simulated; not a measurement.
{"formula": "Li2FeSnO4", "space_group": "C2/c", "property": "magnetic ordering temperature, exchange couplings and magnons", "method": {"name": "r²SCAN+U (U = 2.5 eV on Fe) fit to collinear orders' energies, with a classical Monte Carlo", "program": "The DFT code and UppASD 6.0.2", "known_error": "On oxides and fluorides with a U it was mostly too low, and came within a quarter of the measured ordering temperature for 7 of 9 in our first test but only 1 of 11 in a second, where it gave 0.1 to 2 times the measured one, and it was far too high for a ferromagnetic iodide."}, "notes": ["The couplings are from the energies of collinear orders, with the relaxed crystal held. 20 runs were made, in cells of up to 32 atoms. The k-meshes have 30 to 60 points.", "The magnons are from linear spin-wave theory without anisotropy.", "The Curie–Weiss temperature is much rougher than an ordering temperature, and can have the wrong sign where couplings compete.", "A coupling's neighbours are the number of such pairs that an atom of its first site has, on average.", "With the same couplings, quantum spins S would have mean-field and Curie–Weiss temperatures (S + 1)/S times as large as these classical ones.", "With a U the couplings and magnons may still be too strong. Classical spins order too low, which can hide that in the temperature.", "The values leave out spin–orbit coupling.", "The remaining notes are on the crystal's structure and ground state.", "In our tests on oxides, the gap in r²SCAN with a U missed measured ones by 0.5 eV on average, and was about as often too wide as too narrow.", "r²SCAN+U can choose the wrong magnetic order, or give one to a crystal that really has none."], "caution": "The crystal's structure or ground state is in some doubt; see the notes after the results.", "structure": {"cell": {"a": 8.416, "b": 8.789, "c": 6.056, "beta": 133.19}, "sites": [["Li", "4a", 0, 0, 0], ["Li", "4c", 0.25, 0.25, 0], ["Fe", "4b", 0, 0.5, 0], ["Sn", "4d", 0.25, 0.25, 0.5], ["O", "8f", 0.0116, 0.2478, 0.0239], ["O", "8f", 0.2428, 0.4825, 0.498]], "relaxed_in": "r²SCAN+U (U = 2.5 eV on Fe)", "starting_structure": "a calculated one from the Materials Project"}, "values": {"neel_temperature_K": 6.8, "mean_field_temperature_K": 10, "curie_weiss_temperature_K": -15, "model_keeps_the_order": true, "magnon_bandwidth_meV": 1.9, "fastest_magnon_speed_km_per_s": 0.97, "slowest_magnon_speed_km_per_s": 0.24, "mean_spins_with_what_they_induce_μB": {"Fe": 4.0}, "chief_couplings": [{"pair": "Fe–Fe", "distance_Å": 3.03, "neighbours": 2, "spins": "opposed", "J_meV": -0.43}, {"pair": "Fe–Fe", "distance_Å": 5.36, "neighbours": 4, "spins": "parallel", "J_meV": 0.09}, {"pair": "Fe–Fe", "distance_Å": 6.06, "neighbours": 2, "spins": "parallel", "J_meV": -0.3}, {"pair": "Fe–Fe", "distance_Å": 6.08, "neighbours": 2, "spins": "opposed", "J_meV": -0.63}, {"pair": "Fe–Fe", "distance_Å": 6.08, "neighbours": 2, "spins": "opposed", "J_meV": -0.07}, {"pair": "Fe–Fe", "distance_Å": 6.14, "neighbours": 2, "spins": "parallel", "J_meV": -0.15}, {"pair": "Fe–Fe", "distance_Å": 6.23, "neighbours": 2, "spins": "opposed", "J_meV": -0.41}, {"pair": "Fe–Fe", "distance_Å": 6.72, "neighbours": 2, "spins": "opposed", "J_meV": -0.09}]}, "ground_state": {"method": "r²SCAN+U", "program": "dft", "energy_above_hull_meV_per_atom": 35, "magnetic_order": "antiferromagnetic"}, "notes_on_the_results": {"notes": ["They are fitted to E = −Σ J e·e over pairs of unit vectors, so a positive J favours parallel spins. There are 9 couplings, out to 6.7 Å, which take in those of longer bonds. Of the couplings, 1 is too small to tell from none, and taken as none. The fit misses the energies by 0.01 meV per spin, where those energies span 3.3 meV per spin.", "All of one atom's couplings add up to: Fe +2.71 meV. In such a sum each counts as positive where it favours this order. In the model, parallel spins lie 3.2 meV per spin above this order, with the structure held.", "In the model this order is stable against every small turn, so no spiral, canting or other order lies lower.", "The remaining notes are on the crystal's structure and ground state.", "The lowest calculated mixture of competing phases rests on the fitted energy of Fe, with which that metal's compounds are usually off by 0.1 eV for each of its atoms, and seldom by over 0.3. Alloys and other metal-rich compounds of Fe are left out in r²SCAN+U, and one of them might lower the mixture."]}, "run_times": {"this_property": ["r²SCAN+U single point, 19 runs (spin-polarised): from 11 s (32 atoms, 36 k-points) to 38 s (32 atoms, 32 k-points) on 16 vCPUs (Intel Xeon), summing to 7.1 min.", "r²SCAN+U single point (16 atoms, 60 k-points, spin-polarised): 18 s on 4 vCPUs (Intel Xeon).", "UppASD, classical Heisenberg Monte Carlo temperature scan with the model's ground state and spin waves (4 spins and 36 couplings per cell, supercells of some thousands of spins): 16 s on 16 vCPUs (Intel Xeon).", "Together these used 2.0 vCPU-hours."]}}